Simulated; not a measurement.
{"formula": "NaPu2F8", "space_group": "P-1", "property": "plasma frequency and Fermi velocity", "method": {"name": "r²SCAN+U (U = 1 eV on Pu)", "program": "The DFT code and BoltzTraP2 26.3.1", "known_error": "In our tests on 28 metals, its plasma frequencies missed the measured ones by 13% in the median and were mostly too high, most of all in the magnets Fe and FeSn, at 1.7 and 2.6 times the measured."}, "notes": ["BoltzTraP2 interpolated the bands from 2004 irreducible k-points. The sums over the Fermi surface are at 300 K, without spin–orbit coupling. The plasma frequency is Drude's, unscreened. All electrons are taken to have one mean free path λ, which isn't calculated. Correlations that make electrons heavier are left out.", "In reality an actinide's 5f bands are much changed by spin–orbit coupling and by correlation, which are left out, so these figures are only a rough guide wherever those bands reach the Fermi level.", "These figures depend on the U, and this method can leave a real Mott insulator metallic.", "These are the figures of the magnetic order that is given, and can change much with that order.", "The remaining notes are on the crystal's structure and ground state.", "An order of f orbitals can distort a crystal far more here than it really does.", "r²SCAN+U can choose the wrong magnetic order, or give one to a crystal that really has none."], "caution": "Some of these results are doubtful; see the notes after them.", "values": {"plasma_frequency_eV": 0.23, "rms_fermi_velocity_1e5_m_per_s": 0.22, "resistivity_times_mean_free_path_1e-16_ohm_m2": 217, "lowest_plasma_frequency_eV": 0.14, "highest_plasma_frequency_eV": 0.27, "resistivity_times_mean_free_path_along_best_axis_1e-16_ohm_m2": 163, "resistivity_times_mean_free_path_along_worst_axis_1e-16_ohm_m2": 497, "spin_polarisation_of_current_percent": 100}, "structure": {"cell": {"a": 4.091, "b": 6.359, "c": 6.631, "alpha": 105.03, "beta": 107.71, "gamma": 101.44}, "sites": [["Na", "1a", 0, 0, 0], ["Pu", "2i", 0.272, 0.3221, 0.6772], ["F", "2i", 0.1336, 0.9303, 0.6621], ["F", "2i", 0.2027, 0.5025, 0.3932], ["F", "2i", 0.2249, 0.7996, 0.2286], ["F", "2i", 0.4418, 0.3221, 0.0567]], "relaxed_in": "r²SCAN+U (U = 1 eV on Pu)", "starting_structure": "a calculated one from the Alexandria database"}, "ground_state": {"method": "r²SCAN+U", "program": "dft", "energy_above_hull_meV_per_atom": 15, "magnetic_order": "ferromagnetic", "kind_of_order_is_decided_in_this_method": false}, "notes_on_the_results": {"notes": ["The plasma frequency is 0.27 eV at 28° from the normal to the bc plane, 0.26 at 15° from [10−1] and 0.14 at 9° from b, with a root mean square of 0.23.", "The resistivity times λ is 163 × 10⁻¹⁶ Ω m² at 7° from a, 175 at 7° from the normal to the ab plane and 497 at 8° from b, with a harmonic mean of 217.", "The mean plasma frequency is 0.23 eV for the majority spin and 0.00 eV for the minority spin, which add in squares. In these sums the two spins have 0.57 and 0.00 states per eV and atom. With one relaxation time, the current's spin polarisation is 100%, in favour of the majority spin.", "A plasma frequency under 0.2 eV may be mostly the k-mesh's noise.", "The remaining notes are on the crystal's structure and ground state.", "The crystal's relaxation began in space group C2/m with 11 atoms in the primitive cell, and didn't keep that symmetry.", "The ground state's moments on plutonium are the spins alone, without the orbital moments that spin–orbit coupling brings. The real moments on plutonium, and their order, may be quite different, or they may vanish.", "The magnetic order is undecided, since the lowest states are too close to rank with confidence.", "The ground state's Fermi level lies about 0.1 eV above a gap of about 1.5 eV, with 1 electron between them for every 11 atoms, and about 0.1 eV below a gap of about 0.8 eV, with 1 hole between them for every 11 atoms.", "The crystal comes out as a metal with its U, which suits insulators: a U favours moments, and an order of charges or orbitals that would open a gap can be missed."]}, "run_times": {"this_property": ["r²SCAN+U single point with band energies, 6 runs (11 atoms, 768 k-points, spin-polarised): from 54 s (bands at 270 k-points) to 4.2 min (bands at 1,002 k-points) on 16 vCPUs, summing to 15 min.", "BoltzTraP2, band interpolation and Boltzmann transport, 3 runs (11 atoms, 2 bands): from 4 s (270 irreducible k-points) to 23 s (2,004 irreducible k-points) on 4 vCPUs (AMD EPYC), summing to 32 s.", "Together these used 4.0 vCPU-hours."]}}